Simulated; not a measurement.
{"formula": "C14H40N12O12Pt2", "space_group": "P-1", "property": "Bader charges", "method": {"name": "r²SCAN+rVV10, with Bader's analysis of the density", "program": "our DFT code", "known_error": "In our tests on over 100 crystals, our DFT code's and VASP's mean charges of an element differed by 0.01 e in the median, and by about 0.3 e at most, in perchlorates, where our DFT code's match a calculation with all the electrons."}, "notes": ["Sites are numbered by element in the order of the structure's list, and are given only where an element's atoms differ by 0.05 e or more.", "A Bader charge is not an oxidation state: in a salt it's usually smaller, and in an alloy it also counts how the atoms share the space.", "Our own script averages the atoms' charges, and gives any maximum of the density on a bond between two like atoms of a non-metal or metalloid to those atoms.", "The values leave out spin–orbit coupling.", "The remaining notes are on the crystal's structure and ground state.", "In a crystal of molecules, the gap in r²SCAN+rVV10 was typically 35 to 45% narrower than by G₀W₀ in our tests.", "With spin–orbit coupling a gap in r²SCAN+rVV10 is usually too narrow, so it needn't be nearer the real one than the gap without."], "caution": "The crystal's structure or ground state is in some doubt; see the notes after the results.", "structure": {"cell": {"a": 8.239, "b": 8.635, "c": 11.265, "alpha": 72.9, "beta": 72.22, "gamma": 61.63}, "sites": [["Pt", "2i", 0.0216, 0.3628, 0.2189], ["C", "2i", 0.0616, 0.1984, 0.0178], ["C", "2i", 0.2241, 0.069, 0.084], ["C", "2i", 0.3272, 0.4869, 0.5798], ["C", "2i", 0.3752, 0.0802, 0.2445], ["C", "2i", 0.377, 0.2227, 0.2962], ["C", "2i", 0.3705, 0.6402, 0.578], ["C", "2i", 0.5081, 0.3222, 0.549], ["O", "2i", 0.0869, 0.2681, 0.6033], ["O", "2i", -0.0174, 0.0712, 0.6233], ["O", "2i", 0.1593, 0.0301, 0.7494], ["O", "2i", 0.3235, 0.6305, 0.1997], ["O", "2i", 0.3663, 0.6997, 0.9944], ["O", "2i", 0.4208, 0.3429, 0.9094], ["N", "2i", 0.0948, 0.6986, 0.8874], ["N", "2i", 0.075, 0.1212, 0.659], ["N", "2i", 0.1801, 0.3608, 0.3294], ["N", "2i", 0.2227, 0.4385, 0.7069], ["N", "2i", 0.2664, 0.1758, 0.142], ["N", "2i", 0.4204, 0.6611, 0.0951], ["H", "2i", -0.0152, 0.8699, 1.0231], ["H", "2i", 0.1003, 0.2949, 0.9419], ["H", "2i", 0.1253, 0.3288, 0.4236], ["H", "2i", 0.1845, 0.9732, 0.1598], ["H", "2i", 0.1817, 0.4822, 0.316], ["H", "2i", 0.1517, 0.7838, 0.828], ["H", "2i", 0.1984, 0.5956, 0.9312], ["H", "2i", 0.1896, 0.3409, 0.7005], ["H", "2i", 0.2365, 0.5297, 0.5118], ["H", "2i", 0.2394, 0.7599, 0.5944], ["H", "2i", 0.3024, 0.0056, 0.3157], ["H", "2i", 0.3474, -0.0028, 0.0171], ["H", "2i", 0.335, 0.2428, 0.0699], ["H", "2i", 0.313, 0.3854, 0.7688], ["H", "2i", 0.4434, 0.1635, 0.3788], ["H", "2i", 0.4115, 0.7203, 0.3766], ["H", "2i", 0.4563, 0.2897, 0.2234], ["H", "2i", 0.4735, 0.2131, 0.5521], ["H", "2i", 0.4448, 0.6014, 0.6552], ["H", "2i", 0.5194, -0.0121, 0.2097]], "relaxed_in": "r²SCAN+rVV10", "starting_structure": "a measured one from the Crystallography Open Database"}, "values": {"mean_charges_e": {"Pt": 0.69, "C": 0.22, "O": -0.59, "N": -0.42, "H": 0.19}, "charges_of_unlike_sites_e": {"C1": 0.31, "C2": 0.3, "C3": 0.33, "C4": 0.31, "C5": 0.3, "C6": 0.0, "C7": 0.0, "O1": -0.64, "O2": -0.53, "O3": -0.59, "O4": -0.56, "O5": -0.56, "O6": -0.65, "N1": -1.06, "N2": 0.88, "N3": -1.08, "N4": -1.1, "N5": -1.07, "N6": 0.89, "H1": 0.08, "H2": 0.04, "H3": 0.47, "H4": 0.09, "H5": 0.46, "H6": 0.46, "H7": 0.46, "H8": 0.46, "H9": 0.03, "H10": 0.05, "H11": 0.07, "H12": 0.04, "H13": 0.47, "H14": 0.45, "H15": 0.04, "H16": 0.03, "H17": 0.08, "H18": -0.01, "H19": 0.01, "H20": 0.05}, "mean_basin_volumes_Å3": {"Pt": 22.4, "C": 7.7, "O": 16.2, "N": 9.1, "H": 5.0}}, "ground_state": {"method": "r²SCAN+rVV10", "program": "our DFT code", "energy_above_hull_meV_per_atom": 324, "magnetic_order": "none"}, "notes_on_the_results": {"notes": ["The remaining notes are on the crystal's structure and ground state.", "The crystal's relaxation moved far from the starting structure.", "Its volume ends 7% smaller than in the measured structure from which it began. The calculation leaves out thermal and zero-point expansion.", "The ground state's band edges weren't searched for again with spin–orbit coupling, so its gap with that may be too wide."]}, "run_times": {"this_property": ["Our DFT code, r²SCAN+rVV10 single point with Bader charges (80 atoms, 75 k-points): 36 s on 16 vCPUs (AMD EPYC)."]}}